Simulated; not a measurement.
{"material": "amorphous SiO₂/largely crystalline HfO₂ with an oxide layer of 50% In and 50% La, at 10.9×10¹⁴ cations/cm²", "family": "thinner and thicker dipole layers between amorphous silica and largely crystalline hafnia", "design": {"dopant": "In", "codopant": "La", "share": 50, "cations": 12}, "added_cations_1e14_per_cm2": {"In": 5.44, "La": 5.44}, "method": "Learned potentials made this structure. NEP89 quenched the two films, and PET-MAD relaxed them, and then, with every mass set to 25 u, melted the middle of the stack at 5000 K, held it at 3200 K for 4.5 ps, cooled it to 1400 K in 9 ps and then to 100 K, and relaxed it. r²SCAN at 500 eV (PAW, Γ point, dipole correction) then relaxed it for up to 12 steps, towards 0.12 eV/Å. Atoms tagged 0 stayed where the potentials put them, and those tagged 2 moved as one body. The undoped stacks' and crystalline oxides' values were calculated beforehand in the DFT code, with the same PAW files. A threshold shift is the vacuum step of a blank, which is the same stack with a layer of HfO₂, less this stack's. The blank's layer has as many cations as this one. What HSE06 adds to the blank is taken from a blank with eight. No cell was tested for whether bonds still join the silica to the hafnia.", "check_against_measurements": "At this dose the method failed its check. With La, Al and Y, mean shifts from the blank were 0.37 V off, where predicting no shift gives 0.29, though the three came out in the measured order. From the stack with no layer, which wasn't the check's zero, they were 0.20 V off. The measured values were interpolated or scaled from other doses, and the other elements and quantities are unchecked at this one. No measured shift was compared for In. Measured with La alone, in other stacks: −55 mV for each 10¹⁴/cm² (Suarez-Segovia et al., IEEE Electron Device Letters), and −0.35 V from a cap of unknown dose (Sato et al., VLSI Symposium 2008).", "limits": "There is no silicon channel, gate metal or fixed charge, and the layer was put at the interface by hand. The potentials have no explicit long-range electrostatics. PET-MAD's energies favour large dipoles more than r²SCAN's do, so it probably exaggerates differences between layers. The slab's free faces can set its gap. The melt's height is fixed by an assumed volume for each oxide, which the added thickness mostly repeats.", "note": "This is one small glass. Its step scatters from glass to glass by 0.6 to 1.2 V, depending on the layer, so only the mean of many is a prediction. A state's shares are as the DFT code divides it among the atoms, and another division would give other shares.", "zero_of_the_shifts": "The blank only adds HfO₂ to HfO₂, which should shift nothing, yet its vacuum step lies 0.41 ± 0.05 V from that of the stack with no layer, for an unknown cause. So the zero of these shifts is unsure by about that much, and those from the blank were mostly more negative than the measured ones.", "threshold_shift_of_all_cells_V": {"mean": -0.712, "standard_error": 0.066, "cells": 126, "mean_from_the_stack_with_no_layer": -0.309}, "r2SCAN": {"vacuum_step_hafnia_less_silica_eV": -1.144, "slab_gap_eV": 3.355, "highest_filled_state_shares": {"O": 0.95, "Si": 0.0, "Hf": 0.04, "In": 0.0, "La": 0.0}, "lowest_empty_state_shares": {"O": 0.58, "Si": 0.01, "Hf": 0.04, "In": 0.32, "La": 0.04}, "threshold_shift_V": -0.666, "largest_force_left_eV_per_angstrom": 0.106, "dopants": {"In": {"effective_coordination_number": 4.59, "oxygen_bond_angstrom": 2.12, "share_of_its_oxygens_on_Si": 0.22, "share_of_its_oxygens_on_Hf": 0.7}, "La": {"effective_coordination_number": 5.26, "oxygen_bond_angstrom": 2.458, "share_of_its_oxygens_on_Si": 0.43, "share_of_its_oxygens_on_Hf": 0.5}}, "Si_O_Si_bridges": 42, "oxygens_on_one_Si": 12, "O_O_bonds": 0}, "structure_from_the_learned_potentials": {"cell_angstrom": [10.5, 10.5, 31.0], "elements": "O Si Si Si O O O Si O O O Si Si O Si O Si Si Si O Si O O Si O O O Si Si O O O O O Si O O Si O O Si O O O O Si O O Si O O O O Si O Si O O O Si Si O O Si O O O O O O O O Hf O O Hf O O O O Hf O O Hf Hf O Hf O O O Hf O Hf O O O O O Hf O Hf O O O Hf O O Hf O O Hf Hf O O Hf O O O O Hf Hf O O O O Hf O Hf O O Hf O O O Hf O O O Hf O Hf O O Hf In O La O O La La O O O La La O O O O O O In O O O O O In O La In In In", "tags": "111000111110010001101110010110011100010110000011001010110000011100100001212122111212211222111112212121112212111121222211221111222212112222221121111111111111111111111111111111", "positions_angstrom": [[5.606, 8.058, 10.452], [7.041, 5.645, 11.734], [6.473, 7.247, 9.342], [1.159, 3.825, 6.134], [6.919, 7.622, 6.15], [6.469, 1.469, 6.372], [10.081, 4.161, 10.083], [8.995, 3.432, 11.066], [3.502, 7.925, 12.13], [7.893, 2.561, 10.291], [4.451, 10.194, 11.441], [8.874, 3.632, 6.46], [10.361, 4.846, 8.635], [2.756, 4.788, 12.165], [3.841, 4.795, 5.938], [1.033, 4.197, 7.721], [7.846, 0.888, 7.049], [7.133, 1.148, 10.032], [4.088, 0.458, 10.005], [4.77, 3.497, 5.539], [10.229, 3.439, 13.625], [0.006, 0.399, 10.852], [2.114, 5.856, 14.412], [8.081, 8.376, 7.034], [1.217, 0.791, 8.371], [5.484, 5.148, 11.993], [1.856, 8.238, 7.552], [7.432, 3.488, 15.247], [0.838, 10.26, 9.637], [8.982, 2.022, 6.753], [10.392, 9.069, 9.004], [8.937, 3.32, 14.583], [7.441, 0.221, 11.334], [9.671, 7.748, 15.043], [2.26, 1.358, 7.268], [3.602, 4.779, 7.537], [3.718, 9.927, 8.762], [1.966, 8.398, 11.878], [2.317, 4.683, 5.346], [9.871, 2.63, 12.214], [4.204, 4.139, 11.653], [7.567, 8.204, 8.593], [1.594, 2.268, 6.12], [10.159, 4.002, 5.508], [4.715, 6.122, 5.617], [6.066, 3.047, 6.422], [4.282, 2.778, 12.525], [5.514, 1.251, 9.792], [0.318, 7.854, 8.027], [0.245, 6.421, 8.801], [1.886, 9.18, 10.439], [8.157, 9.908, 6.493], [1.16, 6.974, 12.007], [4.162, 3.597, 8.48], [1.225, 9.398, 12.924], [4.918, 8.661, 11.809], [7.372, 3.883, 5.898], [3.384, 2.216, 8.081], [7.768, 0.681, 8.634], [3.17, 9.232, 7.385], [5.41, 7.195, 6.626], [4.103, 3.989, 10.036], [7.201, 6.066, 10.163], [1.573, 5.658, 12.903], [5.585, 6.609, 8.141], [2.811, 0.039, 6.492], [2.817, 1.313, 10.461], [9.612, 7.793, 6.907], [8.996, 4.578, 7.782], [4.389, 8.449, 6.694], [5.712, 3.369, 7.994], [5.829, 8.865, 13.095], [4.216, 0.103, 25.226], [3.085, 0.98, 14.738], [5.688, 0.104, 23.841], [2.496, 0.111, 21.49], [2.923, 8.861, 25.598], [8.208, 7.102, 23.646], [3.087, 6.812, 20.116], [6.835, 8.827, 22.046], [7.518, 1.615, 18.342], [8.211, 3.603, 23.647], [6.62, 10.488, 19.631], [4.216, 3.604, 25.228], [6.8, 5.356, 24.132], [2.232, 8.368, 16.359], [0.289, 2.287, 20.155], [5.683, 7.105, 23.838], [0.117, 1.853, 25.649], [0.116, 8.855, 25.651], [4.624, 0.404, 19.305], [7.135, 5.802, 17.7], [7.783, 3.63, 21.465], [7.044, 1.82, 21.957], [9.979, 6.34, 20.832], [2.962, 0.105, 23.64], [5.364, 8.852, 25.654], [1.596, 8.821, 22.013], [9.468, 3.603, 25.229], [7.127, 8.251, 16.007], [1.549, 5.358, 24.126], [1.642, 1.98, 22.002], [7.13, 5.478, 22.009], [8.993, 1.003, 19.766], [1.553, 1.856, 24.125], [0.432, 7.107, 23.836], [3.352, 10.135, 17.978], [6.803, 1.854, 24.134], [4.635, 4.499, 20.658], [7.72, 0.455, 16.821], [2.973, 7.871, 18.255], [8.405, 7.258, 21.498], [5.688, 3.605, 23.841], [10.47, 5.392, 16.957], [1.552, 8.856, 24.124], [0.437, 0.105, 23.835], [0.114, 5.355, 25.651], [5.361, 5.355, 25.654], [9.241, 9.094, 21.014], [3.026, 3.647, 21.444], [9.466, 7.104, 25.228], [8.214, 0.098, 23.648], [1.884, 5.282, 22.006], [1.135, 0.406, 20.005], [3.787, 1.613, 20.658], [7.793, 10.479, 21.313], [2.96, 3.606, 23.644], [9.47, 0.102, 25.227], [8.174, 5.356, 25.602], [8.177, 1.856, 25.603], [8.872, 9.545, 16.022], [2.92, 5.36, 25.597], [3.297, 3.408, 17.066], [9.655, 3.313, 21.341], [6.801, 8.854, 24.131], [2.956, 7.114, 23.642], [0.435, 3.606, 23.836], [2.924, 1.857, 25.597], [4.213, 7.106, 25.226], [5.364, 1.854, 25.654], [1.34, 7.057, 21.054], [7.152, 7.216, 20.0], [8.174, 8.854, 25.604], [6.958, 7.712, 18.014], [10.25, 9.612, 19.061], [5.533, 1.971, 18.334], [5.025, 7.253, 21.131], [10.272, 3.11, 18.38], [8.077, 4.424, 11.952], [6.213, 0.595, 13.425], [3.501, 3.286, 14.838], [7.5, 3.569, 19.455], [8.774, 8.64, 17.982], [5.015, 7.862, 18.506], [1.829, 1.173, 12.461], [9.174, 9.276, 12.179], [6.249, 2.51, 14.744], [0.132, 10.264, 16.848], [1.093, 2.78, 14.17], [2.665, 6.068, 17.488], [8.456, 10.191, 14.052], [7.628, 6.884, 12.618], [1.574, 4.304, 17.838], [4.003, 9.509, 20.706], [0.108, 4.939, 13.096], [6.942, 5.002, 14.997], [1.889, 3.579, 19.81], [1.163, 8.097, 19.237], [8.823, 4.606, 17.956], [7.654, 3.202, 16.859], [5.169, 4.283, 18.419], [2.149, 10.425, 16.235], [0.957, 6.856, 15.837], [7.782, 6.807, 14.685]]}, "structure_after_r2SCAN": {"cell_angstrom": [10.5, 10.5, 31.0], "elements": "O Si Si Si O O O Si O O O Si Si O Si O Si Si Si O Si O O Si O O O Si Si O O O O O Si O O Si O O Si O O O O Si O O Si O O O O Si O Si O O O Si Si O O Si O O O O O O O O Hf O O Hf O O O O Hf O O Hf Hf O Hf O O O Hf O Hf O O O O O Hf O Hf O O O Hf O O Hf O O Hf Hf O O Hf O O O O Hf Hf O O O O Hf O Hf O O Hf O O O Hf O O O Hf O Hf O O Hf In O La O O La La O O O La La O O O O O O In O O O O O In O La In In In", "tags": "111000111110010001101110010110011100010110000011001010110000011100100001212122111212211222111112212121112212111121222211221111222212112222221121111111111111111111111111111111", "positions_angstrom": [[5.674, 8.03, 10.461], [7.159, 5.736, 11.639], [6.501, 7.224, 9.319], [1.159, 3.825, 6.134], [6.919, 7.622, 6.15], [6.469, 1.469, 6.372], [10.119, 4.113, 10.054], [9.009, 3.441, 11.043], [3.569, 7.97, 12.091], [7.871, 2.58, 10.307], [4.538, 10.202, 11.418], [8.874, 3.632, 6.46], [10.361, 4.846, 8.635], [2.938, 4.887, 12.254], [3.841, 4.795, 5.938], [1.033, 4.197, 7.721], [7.846, 0.888, 7.049], [7.104, 1.178, 10.003], [4.117, 0.462, 9.989], [4.77, 3.497, 5.539], [10.302, 3.578, 13.529], [-0.003, 0.431, 10.826], [2.03, 6.235, 14.281], [8.081, 8.376, 7.034], [1.217, 0.791, 8.371], [5.584, 5.284, 11.891], [1.856, 8.238, 7.552], [7.45, 4.001, 14.938], [0.82, 10.274, 9.618], [8.982, 2.022, 6.753], [10.392, 9.069, 9.004], [9.01, 3.725, 14.47], [7.327, 0.231, 11.286], [9.441, 8.352, 14.568], [2.26, 1.358, 7.268], [3.602, 4.779, 7.537], [3.718, 9.927, 8.762], [2.039, 8.458, 11.826], [2.317, 4.683, 5.346], [9.889, 2.664, 12.2], [4.34, 4.249, 11.585], [7.567, 8.204, 8.593], [1.594, 2.268, 6.12], [10.159, 4.002, 5.508], [4.715, 6.122, 5.617], [6.066, 3.047, 6.422], [4.478, 2.859, 12.38], [5.497, 1.298, 9.72], [0.318, 7.854, 8.027], [0.245, 6.421, 8.801], [1.92, 9.282, 10.426], [8.157, 9.908, 6.493], [1.254, 7.029, 11.78], [4.162, 3.597, 8.48], [1.331, 9.397, 12.949], [5.003, 8.672, 11.796], [7.372, 3.883, 5.898], [3.384, 2.216, 8.081], [7.768, 0.681, 8.634], [3.17, 9.232, 7.385], [5.41, 7.195, 6.626], [4.088, 4.084, 10.001], [7.277, 6.014, 10.034], [1.657, 5.796, 12.777], [5.585, 6.609, 8.141], [2.811, 0.039, 6.492], [2.873, 1.344, 10.459], [9.612, 7.793, 6.907], [8.996, 4.578, 7.782], [4.389, 8.449, 6.694], [5.712, 3.369, 7.994], [5.899, 8.837, 13.121], [4.293, 0.934, 24.855], [3.35, 1.178, 14.429], [5.765, 0.935, 23.47], [2.558, 0.918, 21.122], [3.0, 9.692, 25.227], [8.285, 7.934, 23.276], [3.146, 7.659, 19.896], [6.92, 9.642, 21.676], [7.541, 2.372, 18.023], [8.288, 4.434, 23.277], [6.658, 11.278, 19.308], [4.293, 4.435, 24.858], [6.877, 6.188, 23.762], [2.241, 8.746, 16.067], [0.337, 3.05, 19.754], [5.76, 7.936, 23.468], [0.194, 2.684, 25.278], [0.193, 9.686, 25.28], [4.659, 1.148, 18.938], [7.184, 6.545, 17.227], [7.858, 4.446, 21.099], [7.118, 2.642, 21.59], [10.02, 7.111, 20.53], [3.04, 0.936, 23.269], [5.441, 9.684, 25.283], [1.63, 9.655, 21.652], [9.545, 4.434, 24.858], [7.022, 9.032, 15.714], [1.626, 6.189, 23.756], [1.687, 2.78, 21.621], [7.182, 6.294, 21.66], [9.049, 1.761, 19.414], [1.63, 2.687, 23.755], [0.509, 7.938, 23.465], [3.446, 10.701, 17.634], [6.88, 2.685, 23.763], [4.658, 5.294, 20.293], [7.838, 1.184, 16.523], [3.063, 8.412, 17.96], [8.466, 8.054, 21.153], [5.765, 4.436, 23.471], [10.579, 6.241, 16.714], [1.629, 9.687, 23.753], [0.514, 0.936, 23.464], [0.191, 6.186, 25.28], [5.438, 6.186, 25.284], [9.31, 9.874, 20.642], [3.044, 4.449, 21.061], [9.543, 7.936, 24.858], [8.291, 0.929, 23.277], [1.931, 6.088, 21.652], [1.2, 1.161, 19.597], [3.804, 2.414, 20.232], [7.872, 11.295, 20.954], [3.038, 4.437, 23.274], [9.548, 0.933, 24.857], [8.251, 6.188, 25.231], [8.254, 2.687, 25.232], [8.869, 10.208, 15.731], [2.998, 6.191, 25.227], [3.234, 3.882, 16.722], [9.717, 4.077, 20.946], [6.878, 9.685, 23.761], [3.033, 7.945, 23.272], [0.512, 4.438, 23.465], [3.001, 2.688, 25.226], [4.29, 7.937, 24.856], [5.441, 2.685, 25.284], [1.365, 7.865, 20.751], [7.228, 7.921, 19.65], [8.251, 9.685, 25.234], [6.996, 8.411, 17.71], [10.326, 10.306, 18.707], [5.553, 2.689, 17.941], [5.112, 8.027, 20.837], [10.318, 3.837, 17.964], [8.154, 4.502, 11.912], [6.111, 0.86, 13.422], [3.612, 3.532, 14.621], [7.569, 4.345, 19.1], [8.816, 9.312, 17.652], [5.076, 8.552, 18.243], [1.824, 1.237, 12.394], [9.103, 9.392, 12.137], [6.326, 2.929, 14.48], [0.217, 10.802, 16.426], [1.134, 2.878, 14.114], [3.196, 6.489, 17.458], [8.381, 10.735, 13.804], [7.748, 7.071, 12.355], [1.647, 5.024, 17.423], [4.104, 10.336, 20.426], [0.26, 4.986, 12.861], [6.926, 5.484, 14.561], [1.895, 4.387, 19.442], [1.204, 8.752, 18.87], [8.873, 5.339, 17.558], [7.612, 3.92, 16.568], [5.138, 5.057, 18.049], [2.235, 10.827, 15.933], [0.76, 7.58, 15.258], [7.312, 7.486, 14.368]]}, "run_times": ["melt and quench of 2 cells with the learned potential PET-MAD, 64 runs (174 atoms): 2,218 to 4,965 s each on 4 vCPUs (AMD EPYC, Intel Xeon).", "r²SCAN relaxation, 128 runs (174 atoms): 149 to 1,180 s each on 16 vCPUs (AMD EPYC, Intel Xeon).", "HSE06 single point, 4 runs (174 atoms): 470 to 795 s each on 16 vCPUs (AMD EPYC, Intel Xeon)."]}